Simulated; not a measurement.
{"formula": "CsNiF3", "space_group": "P6_3/mmc", "property": "band gap", "method": {"name": "HSE06, without phonons or spin–orbit coupling", "program": "dft", "known_error": "In our tests on 44 magnetic insulators of 3d metals, HSE06 missed the measured gap, mostly an edge of absorption, by 0.7 eV on average, and was usually too wide."}, "notes": ["The least direct gap is taken within one spin.", "Excitations within a partly filled d shell can absorb light far below this gap.", "The remaining notes are on the crystal's structure and ground state.", "r²SCAN+U can choose the wrong magnetic order, or give one to a crystal that really has none."], "structure": {"cell": {"a": 6.046, "c": 14.532}, "sites": [["Cs", "2b", 0, 0, 0.25], ["Cs", "4f", "1/3", "2/3", 0.0951], ["Ni", "2a", 0, 0, 0], ["Ni", "4f", "1/3", "2/3", 0.6539], ["F", "6h", 0.5257, 0.0514, 0.25], ["F", "12k", 0.166, 0.332, 0.5785]], "relaxed_in": "r²SCAN+U (U = 2.4 eV on Ni)", "starting_structure": "a calculated one from the Materials Project"}, "values": {"band_gap_eV": 5.89, "gap_type": "between opposite spins", "valence_top_at": "Γ", "conduction_bottom_at": "M", "least_direct_gap_eV": 6.15, "least_direct_gap_at": "K", "sizes_of_the_largest_moments_within_atomic_spheres_μB": {"Ni": 1.77}}, "measured": ["Measured on CsNiF3 (2H, P63/mmc): ordered moment 2.25 μB (for Ni, in the basal plane, 0 K, neutron diffraction)."], "ground_state": {"method": "r²SCAN+U", "program": "dft", "energy_above_hull_meV_per_atom": 15, "band_gap_eV": 4.75, "magnetic_order": "ferrimagnetic"}, "notes_on_the_results": {"notes": ["The valence top is in the minority spin, and the conduction bottom in the other.", "The remaining notes are on the crystal's structure and ground state.", "The crystal lies 15 meV per atom above another structure of this formula, one from the Materials Project in space group R-3m."]}, "run_times": {"this_property": ["HSE06 single point with band energies (30 atoms, 18 k-points, bands at 2 k-points, spin-polarised): 65 s on 16 vCPUs (AMD EPYC)."]}}